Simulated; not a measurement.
{"formula": "NpSb", "space_group": "P4/mmm", "property": "electric field gradients and quadrupole couplings", "method": {"name": "r²SCAN+rVV10", "program": "dft", "known_error": "In our tests on 74 crystals, none a known magnet or with a U, 83 quadrupole couplings lay typically 10% from the measured ones, but small ones can be far off, and in four salts with nearly degenerate d orbitals Fe's Mössbauer splittings were mostly 1.6 to 3 times too large."}, "notes": ["The gradients are for atoms at rest. Vzz is the tensor's principal value of largest size. A coupling is the size of eQVzz/h, for the isotope's tabulated quadrupole moment Q (Stone, IAEA, INDC(NDS)-0833, 2021).", "Spin–orbit coupling is left out, which can move the gradients at and beside Np and Sb. In our tests it moved some heavy elements' by next to nothing, and Bi's in Bi₂Se₃ by over half.", "The gradients are those of the magnetic state, whose order, uneven filling of the orbitals or slight distortion can give a site a gradient or an asymmetry that the structure's symmetry forbids. Where it makes a site's atoms differ, the largest is given. An NQR line leaves out the hyperfine field of that order, which would split it.", "The remaining notes are on the crystal's structure and ground state.", "A real form can lie above another if it is made at high pressure or temperature. DFT can also misrank two forms, as r²SCAN puts rutile above anatase, and hcp Co above bcc.", "A partly filled 5f shell has several states in r²SCAN, and a calculation can end in one that is up to 0.1 eV per atom above the lowest, with another gap and another ranking of the magnetic orders. In our tests, r²SCAN's volumes for metals with moments on uranium, plutonium or americium ran from 6% too small to 15% too large.", "The ground state's moments on neptunium are the spins alone, without the orbital moments that spin–orbit coupling brings. The real moments on neptunium, and their order, may be quite different, and in many such metals they vanish.", "DFT can miss strong correlation in the 5f bands of neptunium, so the real states at the Fermi level may be quite different.", "r²SCAN+rVV10 can give a metal moments that are too large, or that the real one lacks, and can choose the wrong order."], "caution": "The crystal's structure or ground state is in some doubt; see the notes after the results.", "values": {"sites": {"Np": {"Vzz_1e21_V_per_m2": null}, "Sb": {"Vzz_1e21_V_per_m2": 22.5, "asymmetry": 0.1, "Vzz_axis": "along c (towards a neighbouring Sb)", "isotope": "121Sb", "quadrupole_coupling_size_MHz": 295, "highest_NQR_line_MHz": 88.3}}}, "structure": {"cell": {"a": 3.997, "c": 3.439}, "sites": [["Np", "1a", 0, 0, 0], ["Sb", "1d", 0.5, 0.5, 0.5]], "relaxed_in": "r²SCAN+rVV10", "starting_structure": "a calculated one from the Materials Project"}, "ground_state": {"method": "r²SCAN+rVV10", "program": "dft", "energy_above_hull_meV_per_atom": 143, "magnetic_order": "ferromagnetic", "kind_of_order_is_decided_in_this_method": false}, "notes_on_the_results": {"notes": ["In 10²¹ V/m², Vzz comes out as +11.9 (asymmetry 0.06) at Np. That isn't given as a value, since the f shell may be partly filled, and this calculation can't be relied on for which of its orbitals are filled.", "By Löwdin's projections, Sb's p orbital along the axis of Vzz holds 1.04 electrons, and the two across it 1.21 each on average. These counts move charge from anions to cations, so they compare only between sites with like neighbours, and to about 0.03 electron. In our tests an imbalance of under 0.2 electron followed the gradient poorly.", "The remaining notes are on the crystal's structure and ground state.", "The crystal lies 143 meV per atom above another structure of this formula, a measured one (COD 1538581) in space group Fm-3m.", "The magnetic order is undecided, since the states that were compared may fill their orbitals differently."]}, "run_times": {"this_property": ["r²SCAN+rVV10 single point with electric field gradients, 2 runs (8 atoms, spin-polarised): 3.5 min (864 k-points) and 4.8 min (1,920 k-points) on 16 vCPUs (AMD EPYC).", "r²SCAN+rVV10 single point (8 atoms, 384 k-points, spin-polarised): 2.5 min on 16 vCPUs (AMD EPYC).", "Together these used 2.9 vCPU-hours."]}}